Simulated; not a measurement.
{"formula": "Ni3Cu", "space_group": "P4/mmm", "property": "magnetic ground state among collinear orders", "method": {"name": "r²SCAN", "program": "dft", "known_error": "On metals of V to Ni other than oxides and halides in our tests, it told rightly whether a magnet has a net moment or is an antiferromagnet in 82 of 96, made strong magnets' net moments 14% too large on average, and gave moments to 13 of 22 that have no magnetic order. Its competing phases and elements may have used one too. Put on one zero, their energies agreed within 0.13 meV per atom in nine of ten, but about one magnetic run in fifty ended in another state."}, "notes": ["The moments are spins alone, and a site's is that within a sphere whose radius is about 0.4 of its atom's shortest bond.", "A label such as Ni1 counts that element's sites, in the structure's order.", "r²SCAN can give a metal moments that are too large, or that the real one lacks, and can choose the wrong order."], "caution": "Some of these results are doubtful; see the notes after them.", "values": {"magnetic_order": "antiferromagnetic", "kind_of_order_is_decided_in_this_method": false, "net_moment_μB_per_formula_unit": 0.0, "site_moments_μB": {"Ni1": [0.82, -0.82], "Ni2": [0.68, -0.68]}, "list_of_orders": [{"order": "the ground state's order (spins opposed in none of the Ni1–Ni2 pairs at 2.44 Å, none of the Ni1–Ni1 pairs at 2.48 Å, all of the Ni2–Ni2 pairs at 3.59 Å, all of the Ni1–Ni1 pairs at 6.99 Å and none at 7.01 Å)", "energy_meV_per_magnetic_atom": -1.2}, {"order": "parallel spins", "energy_meV_per_magnetic_atom": 0}, {"order": "spins opposed in all of the Ni1–Ni1 pairs at 2.48 Å, all at 6.99 Å and none at 7.01 Å (0.6 μB on only 1/3 of the Ni)", "energy_meV_per_magnetic_atom": 63}]}, "structure": {"cell": {"a": 2.475, "c": 7.004}, "sites": [["Ni", "1a", 0, 0, 0], ["Ni", "2h", 0.5, 0.5, 0.2427], ["Cu", "1b", 0, 0, 0.5]], "relaxed_in": "r²SCAN", "starting_structure": "a calculated one from the Alexandria database"}, "ground_state": {"method": "r²SCAN", "program": "dft", "energy_above_hull_meV_per_atom": 32}, "notes_on_the_results": {"notes": ["By their coarse meshes of k-points, the list's energies can be several meV off.", "Another structure of this formula, one from Alexandria in space group R-3m, lies 6 meV per atom below the crystal.", "The magnetic order is undecided, since the lowest states are too close to rank with confidence. One of them has a net moment of 2.0 μB per formula unit, and the values are for another. Spins are parallel out to 3.50 Å, and opposed in all of the Ni2–Ni2 pairs at 3.60 Å and in none at 4.21 Å. The spins form (001) layers 1.7 to 3.6 Å apart, three up and three down.", "This is the lowest state found from 15 collinear starts. The list's distances and energies, per Ni, are from rougher runs with fewer k-points, on the structure relaxed from parallel spins. With the two compared states relaxed and with the full k-points, this state lies 0.8 meV per Ni below parallel spins. The list leaves out further states, from +66 up."]}}